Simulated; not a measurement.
{"formula": "SrCu9Si2", "space_group": "I4_1/amd", "property": "Bader charges", "method": {"name": "r²SCAN, with Bader's analysis of the density", "program": "our DFT code", "known_error": "In our tests on over 100 crystals, our DFT code's and VASP's mean charges of an element differed by 0.01 e in the median, and by about 0.3 e at most, in perchlorates, where our DFT code's match a calculation with all the electrons."}, "notes": ["Sites are numbered by element in the order of the structure's list, and are given only where an element's atoms differ by 0.05 e or more.", "A Bader charge is not an oxidation state: in a salt it's usually smaller, and in an alloy it also counts how the atoms share the space.", "Our own script averages the atoms' charges, and gives any maximum of the density on a bond between two like atoms of a non-metal or metalloid to those atoms.", "Electrons between the atoms, as in an electride, count as an atom's unless the density has a maximum there."], "values": {"mean_charges_e": {"Sr": 1.38, "Cu": -0.14, "Si": -0.04}, "charges_of_unlike_sites_e": {"Cu1": 0.01, "Cu2": -0.16}, "mean_basin_volumes_Å3": {"Sr": 16.8, "Cu": 13.2, "Si": 14.1}}, "structure": {"origin_choice": 2, "cell": {"a": 10.097, "c": 6.437}, "sites": [["Sr", "4a", 0, 0.75, 0.125], ["Cu", "4b", 0, 0.25, 0.375], ["Cu", "32i", 0.1242, 0.0434, 0.1927], ["Si", "8d", 0, 0, 0.5]], "relaxed_in": "r²SCAN", "starting_structure": "a calculated one from the Alexandria database"}, "ground_state": {"method": "r²SCAN", "program": "our DFT code", "energy_above_hull_meV_per_atom": 32, "magnetic_order": "none"}, "run_times": {"this_property": ["Our DFT code, r²SCAN single point with Bader charges (24 atoms, 320 k-points): 43 s on 16 vCPUs (Intel Xeon)."]}}